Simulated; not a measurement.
{"formula": "La2Pd2O5", "space_group": "P4_2/m", "property": "point defect", "of": {"defect": "interstitial Pd"}, "method": {"name": "r²SCAN supercell at one k-point, searched from several starting structures in PBEsol, relaxed in VASP, given its energies by single points in our DFT code, corrected for its size, and set against HSE06's band edges", "program": "VASP 6.6.1 for the supercells' structures, with our DFT code for their energies, our DFT code for the band edges and the permittivity, and pydefect 0.10.1 for the correction", "known_error": "This sort of defect wasn't checked systematically, but donors' levels deeper than 0.1 eV were 0.4 eV from measured ones on average, and anion vacancies' 0.6 eV; formation energies were 0.5 eV off for Schottky and Frenkel pairs, nearly all in halides, and a like calculation of neutral oxygen vacancies was 0.8 eV off. All those tests but the oxygen vacancies' had VASP's energies for the supercells, and not our DFT code's. The cells weren't relaxed again in our DFT code, which would usually change the energies only slightly. A capture's relaxation and emission peak are more sensitive to that."}, "notes": ["Charges from +4 to 0 were calculated, in a supercell of 72 atoms whose images lie 11.0 Å apart. There, at one mean-value k-point, away from Γ, VASP relaxed twelve defect structures with PBEsol, and then, with r²SCAN, the best at each charge that the defect held. A relaxation stops, often at its first step in the second functional, once it is predicted to gain under 4 meV more in the first or 8 meV in the second, and that gain is counted. One that runs out of steps may have up to 50 meV left. The size correction (after Kumagai and Oba) uses a static permittivity of 17.4 to 18.0 by axis.", "O₂ is taken as no richer than at 1000 K and 1 bar, and all else is at 0 K.", "Each charge's spin was chosen at a k-point that splits degenerate levels, and in PBEsol unless another came close there, so a higher one may be the true one. Only its likeliest places were calculated, so a lower one may have been missed. Only the nearest neighbours are listed, so longer bonds may be left out. In such a compound of Pd, HSE06's gap may be too wide as well as too narrow, and the levels' depths err with it. The edges' error also passes into the formation energies of charged states, and of those with a shallow or localised carrier.", "The remaining notes are on the crystal's structure and ground state.", "In our tests on compounds of Rh, Ir, Pd, Pt or Au with oxygen or a halogen, the gap in r²SCAN was typically 30 to 50% narrower than HSE06's, which may itself be too wide."], "caution": "Some of these results are doubtful; see the notes after them.", "structure": {"cell": {"a": 6.711, "c": 5.625}, "sites": [["La", "4j", 0.1078, 0.2632, 0], ["Pd", "4j", 0.4052, 0.6898, 0], ["O", "2e", 0, 0, 0.25], ["O", "8k", 0.2018, 0.5944, 0.2423]], "relaxed_in": "r²SCAN", "starting_structure": "a measured one from the Crystallography Open Database"}, "values": {"host_band_gap_eV": 2.87, "stable_charges": [2, 1, 0], "further_charges_may_be_stable": true, "transition_levels": [{"charges": "+2/+1", "above_valence_band_eV": 1.18, "below_conduction_band_eV": 1.7}, {"charges": "+1/0", "above_valence_band_eV": 1.78, "below_conduction_band_eV": 1.1}], "formation_energy_with_fermi_level_at_valence_band_top_eV": {"+2": 0.58, "+1": 1.75, "0": 3.53}, "formation_energy_with_fermi_level_in_mid_gap_eV": 3.19, "growth_for_these_energies": {"favours_the_defect": "most", "chemical_potentials_from_elements_at_0_K_eV": {"Pd": 0.0}, "in_equilibrium_with": ["elemental Pd"]}, "opposite_growth": {"chemical_potentials_from_elements_at_0_K_eV": {"Pd": -0.5}, "in_equilibrium_with": ["O₂ gas at 1000 K and 1 bar", "solid La₂O₃ from the Materials Project"], "adds_to_formation_energy_eV": 0.5}, "unpaired_electrons": {"+2": 2, "+1": 1, "0": 0}, "capture_of_a_carrier": {"charge_before": 2, "captures": "electron", "zero_phonon_line_eV": 1.7, "relaxation_energy_eV": 0.24, "mean_phonon_energy_meV": 37, "huang_rhys_factor": null, "classical_barrier_to_nonradiative_capture_eV": null, "emission_peak_if_radiative_eV": 1.45, "emission_width_at_300_K_eV": 0.28}}, "ground_state": {"method": "r²SCAN", "program": "our DFT code", "energy_above_hull_meV_per_atom": 0, "magnetic_order": "none"}, "notes_on_the_results": {"notes": ["Aligned by the mean electrostatic potential, HSE06's valence-band top lies 0.78 eV below r²SCAN's, and its conduction-band bottom 0.64 eV above r²SCAN's, whose gap is 1.45 eV with the supercell's settings. Unless it is said below, a deep level stays put while those edges move, so its depth changes by that edge's shift.", "The formation energies and levels are from single points in our DFT code with r²SCAN, at the same k-point, on the structures that VASP relaxed: the perfect cell's and the defect's at charges of +4, +3, +2, +1 and 0. The elements' energies are our DFT code's too, as the chemical potentials are. The structures, the spins, the orbitals that decide which states count and the relaxation that follows a capture are VASP's. So are r²SCAN's own gap and band edges above.", "It isn't clear whether one of its orbitals shifts with a band edge from r²SCAN to HSE06, which leaves its level (+3/+2) unsettled.", "At a charge of +2, with two unpaired electrons and 44% of the atoms' spin on one Pd, it has 4 O at 2.13 Å and 2 Pd at 2.49 Å. At a charge of +1, with one unpaired electron and 57% of the atoms' spin on one Pd, it has 4 O at 2.14 Å and 2 Pd at 2.52 Å. At a charge of +3, with one unpaired electron and 60% of the atoms' spin on three Pd, it has 4 O at 2.07 Å and 2 Pd at 2.51 Å. At a charge of 0, it has 4 O at 2.19 Å and 2 Pd at 2.53 Å.", "At a charge of +2 the defect can capture an electron from the conduction-band bottom, which frees 1.70 eV. The atoms then move, by 1.4 amu^½ Å in mass-weighted distance, and give 0.24 eV to phonons, so the emission peaks at 1.45 eV. Of that relaxation, 0.14 eV is the correction for the cell's size, mostly for the ions' polarisation beyond it. The motion and its forces are only those within the cell. By the forces that set off that motion, the phonons' mean energy is 37 meV. That makes the band 0.22 eV wide at half its height in the cold, and 0.28 eV at 300 K. The classical barrier to capture and the Huang–Rhys factor are too sensitive to the small forces that were left on the initial structure to be given. Any error in HSE06's gap passes into these energies. Stiff modes rule the phonons' mean energy, so a Huang–Rhys factor made from it would be a lower bound. This isn't the light of a transition within Pd's own d or f shells, which wasn't calculated. In our tests in GaN, this method's emission peaks were 0.15 to 0.9 eV too low.", "Where Pd has a partly filled d or f shell, its levels are less sure, since r²SCAN misplaces such a shell. This method has missed carriers that trap themselves on low-spin Co in its oxides, so it may miss one on Pd here, and a level near a band edge may in truth be deeper. No run was made at a negative charge, since the search stops where PBEsol shows no level of the defect's own for more electrons, so such a state isn't ruled out.", "The energy at a charge of +3 turns on whether one of its orbitals shifts with a band edge from r²SCAN to HSE06, so neither that nor its levels are settled. Whether a charge more positive than +2 is stable isn't known, since that turns on an energy that this method can't give.", "These numbers aren't settled, and are only for information. With the Fermi level at the valence-band top, the formation energy came out at 1.31 eV at a charge of +4 and 0.00 eV at +3. Counted from the valence-band top, the runs put the level (+3/+2) at 0.57 eV."]}, "run_times": {"this_property": ["Our DFT code, r²SCAN single point, 7 runs: from 9 s (18 atoms, 36 k-points) to 68 s (73 atoms, 1 k-point, spin-polarised, charged cell) on 4 vCPUs, summing to 4.6 min.", "Our DFT code, HSE06 single point with band energies (18 atoms, 54 k-points, bands at 2 k-points): 1.9 min on 16 vCPUs (AMD EPYC).", "Our DFT code, r²SCAN single point with band energies (18 atoms, 90 k-points, bands at 4 k-points): 11 s on 4 vCPUs (AMD EPYC).", "Our DFT code, r²SCAN DFPT Γ-point phonons, permittivity and Born charges with their ground state (18 atoms, 54 k-points, further k-points of its own for the field's response): 55 s on 16 vCPUs (AMD EPYC).", "pydefect, finite-size charge corrections, 16 runs: 2 to 4 s each on 4 vCPUs, summing to 39 s.", "Its runs, timed or not, include those on the perfect crystal, and any on an element, but not those behind its hull of competing phases."]}}